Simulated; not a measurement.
{"material": "amorphous SiO₂/largely crystalline HfO₂ with an oxide layer of 50% Al and 50% Na", "family": "dipole layers between amorphous silica and largely crystalline hafnia", "design": {"dopant": "Na", "codopant": "Al", "share": 50}, "added_cations_1e14_per_cm2": {"Al": 3.63, "Na": 3.63}, "method": "Learned potentials made this structure. NEP89 quenched the two films, and PET-MAD relaxed them, and then, with every mass set to 25 u, melted the middle of the stack at 5000 K, held it at 3200 K for 4.5 ps, cooled it to 1400 K in 9 ps and then to 100 K, and relaxed it. r²SCAN at 500 eV (PAW, Γ point, dipole correction) then relaxed it for up to 12 steps, towards 0.12 eV/Å. Atoms tagged 0 stayed where the potentials put them, and those tagged 2 moved as one body. The undoped stacks' and crystalline oxides' values were calculated beforehand in the DFT code, with the same PAW files. A threshold shift is the vacuum step of a blank, which is the same stack with a layer of HfO₂, less this stack's.", "check_against_measurements": "This method missed its check: for six elements, differences between mean shifts were 0.32 V off, where 0.25 was allowed and predicting no change gives 0.44. That supports a large change's direction, and not its size. The other quantities are unchecked. Measured with Al alone, in other stacks: +40 mV for each 10¹⁴/cm² (Suarez-Segovia et al., IEEE Electron Device Letters), and +0.12 V for 0.56 nm of its oxide (Zheng et al., IEEE Transactions on Electron Devices, 2022). No measured shift was compared for Na.", "limits": "There is no silicon channel, gate metal or fixed charge, and the layer was put at the interface by hand. The potentials have no explicit long-range electrostatics. PET-MAD's energies favour large dipoles more than r²SCAN's do, so it probably exaggerates differences between layers. The slab's free faces can set its gap. The melt's height is fixed by an assumed volume for each oxide, which the added thickness mostly repeats.", "note": "This is one small glass. Its step scatters from glass to glass by 0.6 to 1.2 V, depending on the layer, so only the mean of many is a prediction. A state's shares are as the DFT code divides it among the atoms, and another division would give other shares.", "zero_of_the_shifts": "The blank only adds HfO₂ to HfO₂, which should shift nothing, yet its vacuum step lies 0.26 ± 0.05 V from that of the stack with no layer, for an unknown cause. So the zero of these shifts is unsure by about that much, and those from the blank were mostly more negative than the measured ones.", "threshold_shift_of_all_cells_V": {"mean": -0.811, "standard_error": 0.077, "cells": 125, "mean_from_the_stack_with_no_layer": -0.545}, "r2SCAN": {"vacuum_step_hafnia_less_silica_eV": -0.982, "slab_gap_eV": 3.721, "highest_filled_state_shares": {"Si": 0.05, "O": 0.94, "Hf": 0.0, "Al": 0.0, "Na": 0.01}, "lowest_empty_state_shares": {"Si": 0.0, "O": 0.4, "Hf": 0.6, "Al": 0.0, "Na": 0.0}, "threshold_shift_V": -0.93, "largest_force_left_eV_per_angstrom": 0.119, "dopants": {"Al": {"effective_coordination_number": 4.8, "oxygen_bond_angstrom": 1.845, "share_of_its_oxygens_on_Si": 0.31, "share_of_its_oxygens_on_Hf": 0.81}, "Na": {"effective_coordination_number": 4.16, "oxygen_bond_angstrom": 2.437, "share_of_its_oxygens_on_Si": 0.63, "share_of_its_oxygens_on_Hf": 0.63}}, "Si_O_Si_bridges": 42, "oxygens_on_one_Si": 12, "O_O_bonds": 0}, "structure_from_the_learned_potentials": {"cell_angstrom": [10.5, 10.5, 28.0], "elements": "Si Si O O O O Si Si O Si Si Si O O Si O O O O O Si Si Si O Si Si O O Si Si O Si O O O O O Si Si O O O O O O O O O O O Si O Si O O O Si O O O Si O O O O O O O O Si Si O O O O O O O O Hf Hf O Hf Hf O O Hf O O Hf Hf O O O Hf O O O O O O O Hf O O Hf Hf Hf Hf O O Hf Hf O O O Hf Hf O O O O O O Hf O O Hf Hf O O O O Hf O O Hf O O O Hf O Hf O Al O O Al O Na O O O Na Al Na Na O Al O", "tags": "0101000101110111110101010110000011101111000110111011010110100001100110101222221122222221122112121212111111122221122122211121221212122111112211111111111111111111", "positions_angstrom": [[0.085, 1.847, 6.185], [1.056, 8.105, 9.268], [5.733, 1.923, 8.847], [1.664, 4.116, 10.891], [9.48, 2.924, 5.554], [9.494, 8.159, 6.125], [8.336, 3.964, 6.18], [10.336, 9.521, 14.488], [6.788, 7.422, 5.895], [2.709, 2.927, 11.167], [6.905, 1.956, 9.949], [4.736, 0.761, 14.78], [6.843, 3.628, 5.606], [2.965, 6.493, 11.485], [4.294, 7.392, 11.23], [3.509, 2.999, 12.566], [5.512, 6.331, 11.594], [9.915, 8.595, 13.192], [8.656, 5.58, 6.076], [7.553, 7.584, 12.713], [0.212, 9.227, 6.476], [0.124, 4.514, 11.028], [4.4, 2.756, 8.452], [9.625, 3.782, 12.103], [8.275, 7.118, 6.557], [8.831, 7.248, 9.617], [1.296, 8.857, 10.613], [4.267, 8.167, 5.113], [3.259, 9.254, 5.864], [3.869, 7.798, 8.232], [1.657, 8.867, 5.752], [5.261, 3.991, 5.867], [7.825, 2.265, 13.024], [8.023, 6.149, 10.53], [1.854, 7.702, 13.53], [4.216, 2.88, 5.242], [4.332, 8.558, 12.336], [7.045, 0.888, 12.614], [7.09, 6.266, 11.868], [3.656, 3.02, 9.844], [1.594, 2.156, 5.636], [10.28, 0.24, 5.989], [2.362, 7.375, 8.66], [4.612, 7.876, 9.695], [0.694, 0.306, 13.971], [8.092, 7.309, 8.177], [8.406, 1.574, 9.354], [1.758, 1.644, 11.547], [7.226, 3.369, 10.71], [3.715, 9.208, 7.434], [8.024, 3.603, 12.125], [8.783, 8.579, 10.601], [5.203, 6.975, 5.792], [7.329, 4.924, 12.765], [8.313, 3.641, 7.761], [8.06, 10.164, 12.576], [8.645, 8.71, 12.221], [0.012, 2.103, 7.786], [0.303, 6.043, 11.65], [4.516, 6.73, 7.232], [3.172, 1.799, 5.913], [5.078, 5.465, 5.167], [3.427, 1.845, 7.524], [10.364, 6.944, 9.247], [9.978, 3.858, 9.653], [3.462, 0.288, 5.356], [4.916, 3.97, 7.479], [5.982, 0.695, 13.765], [6.432, 0.957, 11.122], [9.313, 2.744, 8.654], [1.692, 6.371, 12.521], [0.502, 9.185, 8.094], [8.974, 10.003, 15.262], [4.285, 4.21, 21.074], [1.809, 2.455, 22.832], [4.618, 5.96, 22.885], [9.867, 2.452, 22.886], [1.809, 5.957, 22.832], [3.482, 0.202, 13.836], [9.338, 5.746, 17.293], [3.175, 9.457, 21.358], [7.058, 9.458, 22.83], [5.763, 7.706, 22.46], [0.511, 4.202, 22.461], [4.285, 0.708, 21.075], [1.757, 7.707, 20.873], [0.51, 7.703, 22.46], [2.377, 4.007, 17.119], [5.253, 10.37, 16.01], [0.513, 0.703, 22.461], [8.426, 9.456, 21.358], [7.703, 4.668, 16.983], [5.638, 5.985, 18.988], [9.537, 0.704, 21.074], [3.886, 2.575, 17.33], [7.008, 7.703, 20.873], [3.001, 0.647, 17.295], [1.809, 9.455, 22.832], [8.16, 9.454, 19.16], [7.059, 5.958, 22.833], [0.304, 5.995, 18.749], [2.881, 9.4, 19.213], [6.682, 4.269, 18.611], [5.032, 4.277, 17.211], [5.583, 2.237, 18.462], [1.435, 7.648, 18.923], [1.263, 4.073, 18.814], [3.174, 5.959, 21.359], [5.76, 0.706, 22.461], [4.617, 9.456, 22.885], [7.055, 2.455, 22.83], [4.008, 9.275, 17.247], [9.35, 9.679, 17.289], [9.868, 5.954, 22.883], [1.758, 4.206, 20.875], [2.548, 7.666, 17.314], [8.424, 2.453, 21.36], [8.425, 5.954, 21.358], [4.615, 2.459, 22.887], [5.286, 7.574, 17.12], [8.173, 0.904, 17.384], [8.357, 7.736, 17.166], [9.535, 4.202, 21.075], [8.106, 2.565, 19.239], [3.175, 2.458, 21.358], [7.007, 0.705, 20.874], [2.857, 2.484, 19.167], [5.76, 4.207, 22.462], [2.114, 1.755, 13.614], [7.005, 4.208, 20.876], [8.168, 5.962, 19.167], [1.758, 0.708, 20.874], [9.536, 7.705, 21.071], [6.828, 7.662, 18.655], [10.083, 3.802, 17.529], [2.863, 5.895, 19.201], [6.801, 0.686, 18.816], [0.356, 2.301, 19.335], [4.286, 7.708, 21.072], [9.867, 9.454, 22.885], [1.564, 0.64, 18.749], [0.348, 9.296, 18.652], [4.031, 5.979, 17.487], [5.639, 9.555, 18.593], [1.9, 7.414, 15.544], [3.1, 5.903, 15.604], [1.283, 3.017, 14.838], [1.679, 4.715, 15.308], [1.849, 5.154, 13.539], [0.574, 0.336, 10.149], [0.091, 0.916, 17.312], [4.143, 2.188, 15.259], [3.337, 8.63, 15.313], [4.256, 4.835, 13.612], [9.504, 2.196, 18.128], [6.89, 8.843, 15.108], [9.72, 1.912, 15.115], [0.536, 8.704, 15.726], [3.204, 8.92, 13.601], [0.494, 5.983, 15.919]]}, "structure_after_r2SCAN": {"cell_angstrom": [10.5, 10.5, 28.0], "elements": "Si Si O O O O Si Si O Si Si Si O O Si O O O O O Si Si Si O Si Si O O Si Si O Si O O O O O Si Si O O O O O O O O O O O Si O Si O O O Si O O O Si O O O O O O O O Si Si O O O O O O O O Hf Hf O Hf Hf O O Hf O O Hf Hf O O O Hf O O O O O O O Hf O O Hf Hf Hf Hf O O Hf Hf O O O Hf Hf O O O O O O Hf O O Hf Hf O O O O Hf O O Hf O O O Hf O Hf O Al O O Al O Na O O O Na Al Na Na O Al O", "tags": "0101000101110111110101010110000011101111000110111011010110100001100110101222221122222221122112121212111111122221122122211121221212122111112211111111111111111111", "positions_angstrom": [[0.085, 1.847, 6.185], [1.045, 8.081, 9.255], [5.733, 1.923, 8.847], [1.635, 3.922, 10.857], [9.48, 2.924, 5.554], [9.494, 8.159, 6.125], [8.336, 3.964, 6.18], [10.373, 9.231, 14.353], [6.788, 7.422, 5.895], [2.721, 2.778, 11.141], [6.904, 1.922, 9.942], [4.762, 0.449, 14.649], [6.843, 3.628, 5.606], [2.992, 6.289, 11.356], [4.337, 7.179, 11.149], [3.543, 2.808, 12.525], [5.554, 6.108, 11.461], [9.926, 8.34, 13.047], [8.656, 5.58, 6.076], [7.481, 7.56, 12.592], [0.212, 9.227, 6.476], [0.122, 4.376, 11.023], [4.4, 2.756, 8.452], [9.633, 3.629, 12.092], [8.275, 7.118, 6.557], [8.863, 7.176, 9.579], [1.266, 8.797, 10.618], [4.267, 8.167, 5.113], [3.259, 9.254, 5.864], [3.869, 7.798, 8.232], [1.657, 8.867, 5.752], [5.261, 3.991, 5.867], [7.78, 2.188, 13.045], [8.088, 6.057, 10.493], [1.872, 7.465, 13.411], [4.216, 2.88, 5.242], [4.402, 8.28, 12.303], [7.103, 0.776, 12.564], [7.121, 6.173, 11.797], [3.672, 2.996, 9.845], [1.594, 2.156, 5.636], [10.28, 0.24, 5.989], [2.362, 7.375, 8.66], [4.646, 7.795, 9.668], [0.77, 0.003, 13.881], [8.092, 7.309, 8.177], [8.407, 1.566, 9.34], [1.799, 1.465, 11.476], [7.205, 3.316, 10.747], [3.715, 9.208, 7.434], [8.026, 3.52, 12.148], [8.774, 8.521, 10.512], [5.203, 6.975, 5.792], [7.416, 4.892, 12.772], [8.313, 3.641, 7.761], [8.228, 10.146, 12.466], [8.654, 8.63, 12.125], [0.012, 2.103, 7.786], [0.31, 5.916, 11.553], [4.516, 6.73, 7.232], [3.172, 1.799, 5.913], [5.078, 5.465, 5.167], [3.427, 1.845, 7.524], [10.387, 6.898, 9.178], [9.944, 3.856, 9.638], [3.462, 0.288, 5.356], [4.916, 3.97, 7.479], [6.053, 0.432, 13.693], [6.463, 0.874, 11.086], [9.313, 2.744, 8.654], [1.716, 6.163, 12.394], [0.502, 9.185, 8.094], [8.986, 9.684, 15.094], [4.24, 3.825, 20.859], [1.764, 2.07, 22.616], [4.573, 5.575, 22.67], [9.823, 2.068, 22.671], [1.764, 5.572, 22.617], [3.551, -0.099, 13.667], [9.297, 5.38, 17.081], [3.13, 9.072, 21.143], [7.013, 9.074, 22.615], [5.718, 7.321, 22.245], [0.466, 3.817, 22.246], [4.24, 0.323, 20.86], [1.713, 7.323, 20.658], [0.466, 7.319, 22.245], [2.356, 3.682, 16.931], [5.259, 10.072, 15.896], [0.469, 0.318, 22.246], [8.381, 9.071, 21.143], [7.662, 4.303, 16.754], [5.608, 5.617, 18.779], [9.493, 0.32, 20.858], [3.848, 2.227, 17.166], [6.963, 7.318, 20.658], [2.969, 0.294, 17.11], [1.764, 9.07, 22.616], [8.131, 9.074, 18.944], [7.014, 5.574, 22.618], [0.252, 5.621, 18.549], [2.853, 9.023, 19.009], [6.657, 3.892, 18.39], [5.003, 3.91, 17.023], [5.545, 1.858, 18.266], [1.395, 7.258, 18.718], [1.212, 3.704, 18.61], [3.129, 5.574, 21.144], [5.716, 0.321, 22.246], [4.572, 9.071, 22.67], [7.011, 2.07, 22.615], [3.993, 8.934, 17.105], [9.337, 9.303, 17.102], [9.824, 5.569, 22.668], [1.713, 3.822, 20.66], [2.552, 7.292, 17.144], [8.38, 2.068, 21.144], [8.38, 5.569, 21.143], [4.57, 2.075, 22.672], [5.28, 7.226, 16.921], [8.164, 0.54, 17.197], [8.332, 7.362, 16.949], [9.49, 3.817, 20.86], [8.07, 2.197, 19.024], [3.13, 2.074, 21.143], [6.963, 0.321, 20.659], [2.811, 2.126, 18.964], [5.715, 3.823, 22.247], [2.184, 1.479, 13.524], [6.96, 3.823, 20.66], [8.131, 5.571, 18.941], [1.713, 0.324, 20.658], [9.491, 7.32, 20.856], [6.8, 7.294, 18.443], [10.043, 3.429, 17.312], [2.819, 5.522, 19.004], [6.772, 0.316, 18.605], [0.313, 1.926, 19.13], [4.242, 7.323, 20.857], [9.823, 9.069, 22.67], [1.521, 0.265, 18.542], [0.326, 8.918, 18.456], [4.019, 5.626, 17.312], [5.621, 9.176, 18.432], [1.909, 7.108, 15.387], [3.119, 5.587, 15.412], [1.275, 2.744, 14.668], [1.673, 4.429, 15.132], [1.825, 4.918, 13.378], [0.512, 0.262, 10.102], [0.077, 0.549, 17.108], [4.085, 1.853, 15.094], [3.334, 8.347, 15.194], [4.27, 4.674, 13.509], [9.471, 1.819, 17.919], [6.86, 8.446, 14.962], [9.746, 1.607, 14.959], [0.537, 8.382, 15.588], [3.222, 8.653, 13.494], [0.492, 5.678, 15.758]]}, "run_times": ["melt and quench of 2 cells with the learned potential PET-MAD, 64 runs (160 atoms): 2,497 to 6,176 s each on 4 vCPUs (AMD EPYC, Intel Xeon).", "r²SCAN relaxation, 125 runs (160 atoms): 102 to 936 s each on 16 vCPUs (AMD EPYC, Intel Xeon).", "HSE06 single point, 4 runs (160 atoms): 386 to 855 s each on 16 vCPUs (AMD EPYC, Intel Xeon)."]}